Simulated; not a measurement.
{"material": "amorphous SiO₂/largely crystalline HfO₂ with an oxide layer of 50% Ba and 50% Y, at 3.6×10¹⁴ cations/cm²", "family": "thinner and thicker dipole layers between amorphous silica and largely crystalline hafnia", "design": {"dopant": "Y", "codopant": "Ba", "share": 50, "cations": 4}, "added_cations_1e14_per_cm2": {"Ba": 1.81, "Y": 1.81}, "method": "Learned potentials made this structure. NEP89 quenched the two films, and PET-MAD relaxed them, and then, with every mass set to 25 u, melted the middle of the stack at 5000 K, held it at 3200 K for 4.5 ps, cooled it to 1400 K in 9 ps and then to 100 K, and relaxed it. r²SCAN at 500 eV (PAW, Γ point, dipole correction) then relaxed it for up to 12 steps, towards 0.12 eV/Å. Atoms tagged 0 stayed where the potentials put them, and those tagged 2 moved as one body. The undoped stacks' and crystalline oxides' values were calculated beforehand in the DFT code, with the same PAW files. A threshold shift is the vacuum step of a blank, which is the same stack with a layer of HfO₂, less this stack's. The blank's layer has as many cations as this one. What HSE06 adds to the blank is taken from a blank with eight. No cell was tested for whether bonds still join the silica to the hafnia.", "check_against_measurements": "At this dose the method failed its check. With La, Al and Y, mean shifts from the blank were 0.165 V off, where predicting no shift gives 0.166, though the three came out in the measured order. From the stack with no layer, which wasn't the check's zero, they were 0.05 V off. The measured values were interpolated or scaled from other doses, and the other elements and quantities are unchecked at this one. No measured shift was compared for Ba. Measured with Y alone, in other stacks: −0.14 V for 0.1 nm of its oxide, and −0.22 V for 0.7 nm (Zheng et al., IEEE Transactions on Electron Devices, 2022).", "limits": "There is no silicon channel, gate metal or fixed charge, and the layer was put at the interface by hand. The potentials have no explicit long-range electrostatics. PET-MAD's energies favour large dipoles more than r²SCAN's do, so it probably exaggerates differences between layers. The slab's free faces can set its gap. The melt's height is fixed by an assumed volume for each oxide, which the added thickness mostly repeats.", "note": "This is one small glass. Its step scatters from glass to glass by 0.6 to 1.2 V, depending on the layer, so only the mean of many is a prediction. A state's shares are as the DFT code divides it among the atoms, and another division would give other shares.", "zero_of_the_shifts": "The blank only adds HfO₂ to HfO₂, which should shift nothing, yet its vacuum step lies 0.21 ± 0.05 V from that of the stack with no layer, for an unknown cause. So the zero of these shifts is unsure by about that much, and those from the blank were mostly more negative than the measured ones.", "threshold_shift_of_all_cells_V": {"mean": -0.535, "standard_error": 0.074, "cells": 128, "mean_from_the_stack_with_no_layer": -0.322}, "r2SCAN": {"vacuum_step_hafnia_less_silica_eV": -0.469, "slab_gap_eV": 4.36, "highest_filled_state_shares": {"Si": 0.04, "O": 0.95, "Hf": 0.0, "Y": 0.0, "Ba": 0.01}, "lowest_empty_state_shares": {"Si": 0.15, "O": 0.63, "Hf": 0.19, "Y": 0.01, "Ba": 0.02}, "threshold_shift_V": -1.337, "largest_force_left_eV_per_angstrom": 0.675, "dopants": {"Ba": {"effective_coordination_number": 5.58, "oxygen_bond_angstrom": 2.69, "share_of_its_oxygens_on_Si": 0.79, "share_of_its_oxygens_on_Hf": 0.29}, "Y": {"effective_coordination_number": 5.21, "oxygen_bond_angstrom": 2.271, "share_of_its_oxygens_on_Si": 0.45, "share_of_its_oxygens_on_Hf": 0.55}}, "Si_O_Si_bridges": 42, "oxygens_on_one_Si": 12, "O_O_bonds": 0}, "structure_from_the_learned_potentials": {"cell_angstrom": [10.5, 10.5, 28.0], "elements": "Si O O Si O O Si O O O O O O O O O O O Si Si O Si O O O O Si Si O O Si O O Si Si O Si O Si Si O O O O Si Si O O O O O O O Si Si O O O Si Si Si O O Si O O O Si O O O Si O Hf Hf O Hf O O O Hf O O Hf O O O O O O Hf Hf Hf O O O O Hf O Hf Hf O O Hf Hf O O Hf O Hf Hf O Hf O Hf O Hf O O O O O Hf O O Hf O O O Hf O O O O O O O O O O O Hf O Hf Y O Y Ba Ba O O O O", "tags": "110110010111001001101111011001000100010100000111100100100011011010001010111222122112212221121211222211121221122221121111221122121121211221221112111111111", "positions_angstrom": [[4.12, 9.914, 11.516], [3.791, 6.723, 9.791], [6.627, 9.704, 5.448], [9.456, 1.223, 13.864], [7.508, 5.434, 13.171], [6.718, 4.893, 7.642], [4.509, 2.993, 8.355], [5.926, 2.827, 9.127], [7.6, 8.615, 7.739], [0.267, 0.933, 12.781], [5.451, 5.818, 11.628], [8.882, 9.0, 9.887], [5.556, 5.339, 5.304], [1.045, 4.351, 5.965], [4.092, 9.818, 9.894], [8.348, 3.036, 8.305], [1.243, 9.675, 5.579], [7.333, 4.497, 10.41], [10.068, 6.175, 10.261], [0.204, 8.68, 6.355], [4.476, 8.315, 11.797], [5.246, 8.407, 15.15], [5.267, 0.43, 11.961], [0.57, 7.465, 10.034], [4.457, 6.346, 7.424], [2.361, 3.699, 18.084], [5.041, 7.142, 10.776], [7.862, 9.688, 6.524], [9.864, 2.401, 6.268], [0.293, 4.738, 10.097], [4.021, 10.445, 8.464], [7.293, 3.114, 5.856], [2.915, 6.08, 5.331], [0.436, 3.086, 9.89], [3.371, 5.82, 8.487], [4.822, 3.277, 6.775], [7.117, 3.914, 8.885], [9.8, 0.115, 15.028], [1.555, 5.878, 6.221], [6.617, 4.683, 11.958], [3.652, 4.265, 8.904], [3.831, 10.454, 5.344], [1.917, 5.953, 7.802], [3.85, 1.557, 8.554], [6.113, 4.17, 6.303], [1.231, 0.776, 11.461], [6.416, 7.692, 9.967], [9.62, 6.32, 11.786], [5.104, 7.389, 19.066], [1.891, 1.73, 6.197], [5.171, 9.845, 7.483], [1.614, 2.204, 10.746], [8.015, 0.734, 7.013], [0.844, 2.901, 6.701], [7.396, 6.137, 14.669], [9.223, 9.119, 5.846], [2.683, 10.059, 7.629], [0.941, 3.118, 8.315], [0.034, 8.921, 9.567], [7.847, 7.888, 9.187], [2.395, 0.167, 6.142], [5.213, 2.361, 16.741], [0.138, 8.962, 16.973], [8.362, 2.306, 6.834], [0.645, 10.179, 10.371], [4.749, 7.971, 5.425], [0.517, 7.113, 5.963], [4.431, 6.442, 5.81], [8.779, 6.528, 9.228], [0.293, 8.938, 7.962], [9.653, 2.307, 10.362], [5.069, 9.499, 5.884], [5.474, 8.506, 16.79], [6.345, 2.136, 18.385], [9.438, 0.291, 17.035], [3.754, 9.059, 20.876], [4.871, 7.31, 21.165], [6.236, 0.307, 22.637], [2.32, 5.93, 16.733], [3.752, 5.564, 20.877], [4.869, 0.309, 21.162], [0.154, 1.965, 16.946], [5.071, 3.762, 19.01], [7.535, 9.053, 22.266], [3.754, 2.061, 20.875], [7.622, 7.027, 18.383], [9.004, 5.556, 20.877], [6.28, 2.053, 20.679], [8.679, 0.303, 22.688], [10.315, 7.294, 19.005], [9.265, 7.441, 17.277], [2.286, 9.057, 22.27], [1.065, 5.512, 18.502], [3.43, 3.811, 22.689], [2.337, 7.232, 18.906], [10.477, 3.825, 19.083], [8.679, 3.802, 22.687], [4.868, 3.812, 21.163], [8.684, 7.305, 22.694], [7.531, 2.052, 22.263], [3.732, 7.356, 17.455], [1.326, 7.426, 13.885], [7.366, 5.071, 15.857], [2.283, 2.06, 22.265], [10.25, 6.343, 13.628], [0.987, 3.81, 22.639], [9.005, 9.053, 20.876], [1.432, 9.18, 18.595], [4.982, 5.622, 17.17], [10.123, 7.305, 21.168], [10.119, 3.804, 21.164], [1.034, 9.048, 20.686], [7.534, 5.554, 22.266], [7.906, 1.571, 17.193], [6.448, 8.928, 18.519], [3.435, 7.312, 22.696], [1.214, 2.074, 18.617], [8.097, 9.273, 17.432], [5.132, 9.877, 14.538], [2.338, 0.476, 18.738], [6.282, 9.051, 20.682], [6.242, 7.305, 22.639], [4.008, 3.901, 16.93], [0.847, 4.902, 14.271], [6.237, 3.808, 22.637], [2.283, 5.56, 22.269], [10.275, 0.264, 18.98], [1.03, 2.053, 20.681], [2.787, 9.035, 17.105], [2.539, 5.849, 14.789], [6.281, 5.555, 20.681], [9.244, 2.663, 14.539], [1.032, 5.554, 20.683], [10.127, 5.601, 17.056], [8.039, 0.812, 13.135], [3.429, 0.311, 22.687], [9.003, 2.052, 20.873], [3.843, 7.505, 15.138], [0.992, 7.304, 22.644], [0.988, 0.309, 22.638], [5.679, 0.254, 18.906], [6.429, 5.424, 18.574], [3.645, 4.24, 15.001], [10.119, 0.304, 21.164], [6.038, 1.349, 13.741], [7.588, 3.864, 18.351], [9.027, 3.61, 16.544], [1.914, 9.747, 14.805], [7.7, 0.972, 10.558], [6.19, 3.24, 12.497], [2.63, 10.488, 12.02], [8.855, 6.953, 14.967], [6.348, 7.367, 14.564]]}, "structure_after_r2SCAN": {"cell_angstrom": [10.5, 10.5, 28.0], "elements": "Si O O Si O O Si O O O O O O O O O O O Si Si O Si O O O O Si Si O O Si O O Si Si O Si O Si Si O O O O Si Si O O O O O O O Si Si O O O Si Si Si O O Si O O O Si O O O Si O Hf Hf O Hf O O O Hf O O Hf O O O O O O Hf Hf Hf O O O O Hf O Hf Hf O O Hf Hf O O Hf O Hf Hf O Hf O Hf O Hf O O O O O Hf O O Hf O O O Hf O O O O O O O O O O O Hf O Hf Y O Y Ba Ba O O O O", "tags": "110110010111001001101111011001000100010100000111100100100011011010001010111222122112212221121211222211121221122221121111221122121121211221221112111111111", "positions_angstrom": [[4.195, 9.906, 11.466], [3.807, 6.704, 9.793], [6.627, 9.704, 5.448], [9.468, 1.128, 13.596], [7.538, 5.247, 13.125], [6.718, 4.893, 7.642], [4.509, 2.993, 8.355], [5.924, 2.838, 9.125], [7.6, 8.615, 7.739], [0.265, 0.876, 12.541], [5.449, 5.782, 11.621], [8.907, 9.013, 9.886], [5.556, 5.339, 5.304], [1.045, 4.351, 5.965], [4.097, 9.745, 9.85], [8.348, 3.036, 8.305], [1.243, 9.675, 5.579], [7.36, 4.556, 10.356], [10.15, 6.179, 10.25], [0.204, 8.68, 6.355], [4.552, 8.305, 11.748], [5.332, 8.226, 14.576], [5.313, 0.48, 11.785], [0.604, 7.515, 10.101], [4.457, 6.346, 7.424], [2.622, 3.123, 17.524], [5.083, 7.115, 10.746], [7.862, 9.688, 6.524], [9.864, 2.401, 6.268], [0.484, 4.804, 10.046], [4.021, 10.445, 8.464], [7.293, 3.114, 5.856], [2.915, 6.08, 5.331], [0.505, 3.144, 9.898], [3.371, 5.82, 8.487], [4.822, 3.277, 6.775], [7.117, 3.914, 8.885], [9.774, -0.158, 14.558], [1.555, 5.878, 6.221], [6.627, 4.631, 11.877], [3.652, 4.265, 8.904], [3.831, 10.454, 5.344], [1.917, 5.953, 7.802], [3.85, 1.557, 8.554], [6.113, 4.17, 6.303], [1.318, 0.795, 11.324], [6.466, 7.625, 9.942], [9.675, 6.141, 11.775], [5.316, 6.865, 18.398], [1.891, 1.73, 6.197], [5.171, 9.845, 7.483], [1.709, 2.231, 10.661], [8.015, 0.734, 7.013], [0.844, 2.901, 6.701], [7.652, 6.338, 14.347], [9.223, 9.119, 5.846], [2.683, 10.059, 7.629], [0.941, 3.118, 8.315], [0.055, 8.937, 9.557], [7.894, 7.881, 9.179], [2.395, 0.167, 6.142], [5.544, 1.88, 16.062], [0.264, 8.438, 16.41], [8.362, 2.306, 6.834], [0.724, 10.234, 10.215], [4.749, 7.971, 5.425], [0.517, 7.113, 5.963], [4.431, 6.442, 5.81], [8.872, 6.551, 9.209], [0.293, 8.938, 7.962], [9.695, 2.457, 10.42], [5.069, 9.499, 5.884], [5.576, 8.153, 16.22], [6.564, 1.657, 17.828], [9.619, -0.283, 16.543], [4.007, 8.533, 20.244], [5.124, 6.785, 20.533], [6.489, -0.218, 22.006], [2.71, 5.227, 16.03], [4.005, 5.038, 20.245], [5.122, -0.216, 20.53], [0.464, 1.348, 16.401], [5.303, 3.278, 18.354], [7.788, 8.527, 21.634], [4.007, 1.536, 20.243], [7.895, 6.69, 18.174], [9.257, 5.031, 20.245], [6.533, 1.528, 20.047], [8.932, -0.222, 22.056], [10.593, 6.706, 18.369], [9.346, 6.885, 16.724], [2.539, 8.532, 21.638], [1.36, 5.004, 17.837], [3.683, 3.286, 22.057], [2.604, 6.648, 18.218], [10.71, 3.308, 18.397], [8.932, 3.276, 22.055], [5.121, 3.286, 20.531], [8.936, 6.78, 22.062], [7.784, 1.527, 21.632], [3.976, 6.817, 16.749], [1.56, 6.758, 13.567], [7.572, 5.699, 15.858], [2.536, 1.534, 21.633], [10.53, 5.619, 13.445], [1.24, 3.284, 22.007], [9.258, 8.527, 20.244], [1.638, 8.573, 17.951], [5.239, 5.11, 16.504], [10.376, 6.779, 20.536], [10.372, 3.279, 20.532], [1.287, 8.522, 20.054], [7.787, 5.028, 21.634], [8.208, 1.082, 16.867], [6.634, 8.447, 17.936], [3.688, 6.786, 22.064], [1.56, 1.448, 18.03], [8.234, 8.736, 16.787], [4.881, 9.704, 14.126], [2.632, -0.156, 18.088], [6.535, 8.526, 20.05], [6.495, 6.78, 22.007], [4.262, 3.413, 16.388], [1.406, 4.215, 13.517], [6.49, 3.282, 22.005], [2.536, 5.034, 21.637], [10.561, -0.282, 18.414], [1.283, 1.528, 20.049], [2.885, 8.408, 16.379], [2.999, 5.199, 14.06], [6.534, 5.029, 20.049], [9.454, 2.581, 14.287], [1.284, 5.028, 20.051], [10.462, 5.115, 16.314], [7.963, 0.882, 13.004], [3.682, -0.215, 22.056], [9.256, 1.527, 20.241], [4.225, 6.968, 14.477], [1.245, 6.779, 22.012], [1.241, -0.216, 22.006], [5.87, -0.217, 18.322], [6.711, 5.084, 17.899], [4.092, 3.541, 14.383], [10.372, -0.222, 20.532], [5.893, 1.424, 13.668], [7.784, 3.454, 17.723], [9.472, 3.038, 16.4], [1.821, 9.208, 14.241], [7.699, 1.039, 10.502], [6.185, 3.171, 12.296], [2.681, 10.479, 11.912], [9.244, 6.802, 14.501], [6.758, 7.64, 13.961]]}, "run_times": ["melt and quench of 2 cells with the learned potential PET-MAD, 64 runs (153 atoms): 1,870 to 5,090 s each on 4 vCPUs (AMD EPYC, Intel Xeon).", "r²SCAN relaxation, 128 runs (153 atoms): 103 to 1,250 s each on 16 vCPUs (AMD EPYC, Intel Xeon).", "HSE06 single point, 4 runs (153 atoms): 381 to 768 s each on 16 vCPUs (AMD EPYC, Intel Xeon)."]}